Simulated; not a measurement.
{"formula": "Cs4Cu6S5", "space_group": "P31m", "property": "spin–orbit splittings at the band edges", "method": {"name": "r²SCAN with spin–orbit coupling", "program": "dft", "known_error": "In our tests on 11 semiconductors with no atom heavier than tellurium, r²SCAN's split-off energies were typically 5% under the measured ones (in Carrier and Wei, arXiv:cond-mat/0403409), while its gaps are usually too narrow, and its spin splittings have had only one test against measurement (Sakano et al., arXiv:1205.3005)."}, "notes": ["The bands, and so the gap, were made self-consistent with spin–orbit coupling, with no atom moved.", "The remaining notes are on the crystal's structure and ground state.", "r²SCAN+rVV10 puts Cu's and Ag's filled d levels too high, so such a compound's gap is typically 0.6 to 1.1 eV too narrow, and can close."], "caution": "The crystal's structure or ground state is in some doubt; see the notes after the results.", "values": {"r²SCAN_gap_without_the_coupling_eV": 2.03, "r²SCAN_gap_with_the_coupling_eV": 2.01, "valence_top_at": "A", "conduction_bottom_at": "M", "valence_spin_splitting_meV": 0, "valence_spin_splitting_coefficient_α_eV_Å": "under 0.05", "conduction_spin_splitting_meV": 0, "conduction_spin_splitting_coefficient_α_eV_Å": "under 0.05"}, "structure": {"cell": {"a": 9.082, "c": 6.447}, "sites": [["Cs", "1a", 0, 0, 0], ["Cs", "3c", 0.3665, 0, 0.424], ["Cu", "6d", 0.1678, 0.6777, 0.8906], ["S", "2b", "1/3", "2/3", 0.1213], ["S", "3c", 0.7005, 0, 0.6775]], "relaxed_in": "r²SCAN+rVV10", "starting_structure": "a guess, made by putting other elements into another crystal's structure, and relaxing or resizing it with learned potentials"}, "ground_state": {"method": "r²SCAN+rVV10", "program": "dft", "energy_above_hull_meV_per_atom": 33, "magnetic_order": "none"}, "notes_on_the_results": {"notes": ["Without the coupling, neither edge is a threefold level that lies clear of the other bands, so no split-off energy is given.", "Spins at the valence edge: the band's two branches lie within 1 meV of each other. Near A they have no splitting that is linear in k, or one with a coefficient under 0.05 eV Å. The fit gives about 0.010, which is too small to be resolved here.", "Spins at the conduction edge: the band's two branches lie within 1 meV of each other. Near M they have no splitting that is linear in k, or one with a coefficient under 0.05 eV Å. The fit gives about 0.007, which is too small to be resolved here.", "The remaining notes are on the crystal's structure and ground state.", "The crystal's relaxation moved far from the starting structure."]}, "run_times": {"this_property": ["r²SCAN single point, 2 runs (15 atoms): 12 s (24 k-points) and 23 s (96 k-points) on 4 vCPUs (AMD EPYC).", "r²SCAN single point with band energies (15 atoms, 24 k-points, bands at 44 k-points): 31 s on 16 vCPUs (Intel Xeon).", "r²SCAN single point with band energies (15 atoms, 24 k-points, bands at 28 k-points): 26 s on 4 vCPUs (AMD EPYC).", "r²SCAN+SOC single point with band energies (15 atoms, 24 k-points, with a search for the band edges over many further k-points): 2.1 min on 16 vCPUs (Intel Xeon).", "Together these used 47 vCPU-minutes."]}}